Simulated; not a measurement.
{"material": "AlN with Mg on 25% of the cation sites and Zr on 25% of the cation sites, with the dopants filling whole columns along c, stress-free", "series": ["AlN with 12 Mg on cation sites and 12 Zr on cation sites, in a cell of 48 formula units, stress-free: the dopants' arrangement changes", "AlN with n Mg on cation sites and n Zr on cation sites, in a cell of 48 formula units, with the dopants filling whole columns along c, stress-free: the number n changes"], "method": "Plane-wave PAW DFT in our DFT code, with static nuclei, in a neutral periodic cell of 48 formula units, Al24Mg12Zr12N48. Structures were searched with the learned potential PET-MAD, which also proposed the steps, and relaxed on r²SCAN+rVV10's forces at the k-point (¼, ¼, ¼). Values in r²SCAN, PBEsol and LDA are each relaxed again in that functional, on its own lattice, and HSE06's are single points on the r²SCAN+rVV10 structures. Energies, gaps and charges are taken on four k-points that include Γ, after a search for lower electronic states, which also tries spin in the main method, and in the others if the gap is narrow. A gap is between the last filled and the first empty level there, a defect's included. The smooth cutoff is centred at 570 eV, or 510 eV in HSE06. The cell's size and c/a are free, and it keeps its hexagonal or cubic shape. Coordinations are Hoppe's effective ones, with their weighted bond lengths. The layered structure is the wurtzite's own cell, relaxed with each column's mean buckling held at zero, so it needn't be a minimum. Rock salt and zinc blende have a quasi-random arrangement of their own. Two cells' levels are lined up by the mean electrostatic potential at their N atoms. There is no vibrational, surface or interface energy.", "known_errors": ["The checks against measurements give mean differences, for r²SCAN+rVV10 unless another method is named. Our marks were set beforehand. A value's is in brackets, and changes between compositions or stresses have to be within 50% of their size, with 80% going the right way.", "The lattice constant a, against AlScN and GaScN films: 0.8% off on 13 values (mark 1%); the changes are 31% off; 9 of 9 go the right way. This met our marks.", "The ratio c/a, against AlScN, AlBN, GaScN and ZnMgO films: 0.9% off on 20 values (mark 1.5%); the changes are 33% off; 12 of 12 go the right way. This met our marks.", "The HSE06 gap, against AlScN, AlBN, AlYN and ZnMgO films: 12% off on 13 values (mark 10%); the changes are 39% off; 7 of 8 go the right way. This missed our marks.", "The dopant's share past which rock salt is lower than wurtzite, against where it first appears in films: 33% off on 4 values (mark 25%). This missed our marks. It's 49% against 35 to 40% in AlScN, 37% against 58% in ZnMgO, and 19% against 30% in AlCrN.", "Other dopants weren't checked, nor the effects of vacancies or strain.", "VASP's r²SCAN+rVV10 differs by 1% on 7 energies (of 339 meV per formula unit on average).", "In undoped crystals, on 33 energies (of 350 meV per formula unit on average), the differences from the RPA are 3% for r²SCAN+rVV10, 5% for r²SCAN, 9% for PBEsol, 6% for LDA and 4% for HSE06.", "A doped cell's stress-free phases are searched twice, the second time harder. So a lower form may remain.", "Another quasi-random arrangement of the dopants changed 36 energies between phases by 5% on average, and 27 meV per formula unit at most."], "energy_over_the_wurtzite_phase_meV_per_formula_unit": {"layered hexagonal (held flat)": {"r²SCAN+rVV10": 65.9, "r²SCAN": 73.9, "PBEsol": 40.0, "LDA": 35.7, "HSE06": 62.8, "methods_agree_on_the_sign": "yes"}, "rock salt": {"r²SCAN+rVV10": 120.0, "r²SCAN": 162.7, "PBEsol": 51.5, "LDA": 35.1, "HSE06": 127.5, "methods_agree_on_the_sign": "yes"}, "zinc blende": {"r²SCAN+rVV10": 173.8, "r²SCAN": 171.1, "PBEsol": 165.4, "LDA": 173.1, "HSE06": 181.0, "methods_agree_on_the_sign": "yes"}}, "lowest_of_these": {"r²SCAN+rVV10": "wurtzite", "r²SCAN": "wurtzite", "PBEsol": "wurtzite", "LDA": "wurtzite", "HSE06": "wurtzite"}, "changes": {"from": "AlN with Mg on 25% of the cation sites and Zr on 25% of the cation sites, stress-free", "the wurtzite phase's own energy, in meV per formula unit": {"r²SCAN+rVV10": -72.2, "r²SCAN": -71.6, "PBEsol": -69.0, "LDA": -71.4, "HSE06": -73.8, "methods_agree_on_the_sign": "yes"}, "the layered hexagonal (held flat) phase's energy over the wurtzite phase's, in meV per formula unit": {"r²SCAN+rVV10": 22.9, "r²SCAN": 22.0, "PBEsol": 25.5, "LDA": 27.5, "HSE06": 23.0, "methods_agree_on_the_sign": "yes"}, "the rock salt phase's energy over the wurtzite phase's, in meV per formula unit": {"r²SCAN+rVV10": 72.2, "r²SCAN": 71.6, "PBEsol": 69.0, "LDA": 71.4, "HSE06": 73.8, "methods_agree_on_the_sign": "yes"}, "the zinc blende phase's energy over the wurtzite phase's, in meV per formula unit": {"r²SCAN+rVV10": 72.2, "r²SCAN": 71.5, "PBEsol": 69.0, "LDA": 71.4, "HSE06": 73.8, "methods_agree_on_the_sign": "yes"}, "the wurtzite phase's gap, in eV": {"r²SCAN+rVV10": 0.73, "r²SCAN": 0.73, "PBEsol": 0.68, "LDA": 0.74, "HSE06": 0.8, "methods_agree_on_the_sign": "yes"}, "the wurtzite phase's last filled and first empty levels, in eV": {"HSE06": [-0.55, 0.25]}}, "phases": {"wurtzite": {"search": "PET-MAD relaxed 51 starts, of which 51 kept this phase, and r²SCAN+rVV10 refined 2.", "r²SCAN+rVV10": {"a_A": 3.33, "c_A": 4.987, "c_over_a": 1.497, "mean_u": 0.4058, "least_and_most_buckling_of_a_column_A": [0.29, 0.62], "volume_per_cation_site_A3": 23.94, "by_element": {"Al": {"coordination": 4.0, "bond_A": 1.904, "bader_charge_e": 2.49}, "Mg": {"coordination": 3.9, "bond_A": 2.086, "bader_charge_e": 1.7}, "Zr": {"coordination": 4.2, "bond_A": 2.094, "bader_charge_e": 2.3}, "N": {"coordination": 3.8, "bond_A": 1.976, "bader_charge_e": -2.25}}}, "r²SCAN": {"a_A": 3.333, "c_A": 5.004}, "PBEsol": {"a_A": 3.34, "c_A": 4.96}, "LDA": {"a_A": 3.315, "c_A": 4.911}, "gap_eV": {"r²SCAN+rVV10": 2.86, "r²SCAN": 2.88, "PBEsol": 2.45, "LDA": 2.43, "HSE06": 3.67}}, "layered hexagonal (held flat)": {"r²SCAN+rVV10": {"a_A": 3.458, "c_A": 4.44, "c_over_a": 1.284, "mean_u": 0.5, "least_and_most_buckling_of_a_column_A": [0.0, 0.0], "volume_per_cation_site_A3": 23.0, "by_element": {"Al": {"coordination": 4.1, "bond_A": 1.954, "bader_charge_e": 2.5}, "Mg": {"coordination": 4.8, "bond_A": 2.127, "bader_charge_e": 1.71}, "Zr": {"coordination": 4.7, "bond_A": 2.11, "bader_charge_e": 2.31}, "N": {"coordination": 4.3, "bond_A": 2.028, "bader_charge_e": -2.25}}}, "r²SCAN": {"a_A": 3.463, "c_A": 4.45}, "PBEsol": {"a_A": 3.466, "c_A": 4.423}, "LDA": {"a_A": 3.44, "c_A": 4.383}, "gap_eV": {"r²SCAN+rVV10": 1.97, "r²SCAN": 2.0, "PBEsol": 1.6, "LDA": 1.56, "HSE06": 2.67}, "last_filled_and_first_empty_levels'_shifts_from_the_wurtzite_phase_eV": {"HSE06": [0.77, -0.22]}}, "rock salt": {"search": "PET-MAD relaxed 51 starts, of which 51 kept this phase, and r²SCAN+rVV10 refined 2.", "r²SCAN+rVV10": {"a_A": 4.292, "volume_per_cation_site_A3": 19.76, "by_element": {"Al": {"coordination": 5.6, "bond_A": 2.076, "bader_charge_e": 2.52}, "Zr": {"coordination": 5.8, "bond_A": 2.172, "bader_charge_e": 2.35}, "Mg": {"coordination": 5.8, "bond_A": 2.189, "bader_charge_e": 1.71}, "N": {"coordination": 5.7, "bond_A": 2.125, "bader_charge_e": -2.27}}}, "r²SCAN": {"a_A": 4.299}, "PBEsol": {"a_A": 4.291}, "LDA": {"a_A": 4.256}, "gap_eV": {"r²SCAN+rVV10": 1.71, "r²SCAN": 1.75, "PBEsol": 1.28, "LDA": 1.25, "HSE06": 2.38}, "last_filled_and_first_empty_levels'_shifts_from_the_wurtzite_phase_eV": {"HSE06": [0.48, -0.81]}}, "zinc blende": {"search": "PET-MAD relaxed 51 starts, of which 51 kept this phase, and r²SCAN+rVV10 refined 2.", "r²SCAN+rVV10": {"a_A": 4.602, "volume_per_cation_site_A3": 24.36, "by_element": {"Al": {"coordination": 3.9, "bond_A": 1.911, "bader_charge_e": 2.48}, "Zr": {"coordination": 3.9, "bond_A": 2.062, "bader_charge_e": 2.25}, "Mg": {"coordination": 3.9, "bond_A": 2.081, "bader_charge_e": 1.69}, "N": {"coordination": 3.8, "bond_A": 1.977, "bader_charge_e": -2.22}}}, "r²SCAN": {"a_A": 4.609}, "PBEsol": {"a_A": 4.605}, "LDA": {"a_A": 4.568}, "gap_eV": {"r²SCAN+rVV10": 1.85, "r²SCAN": 1.88, "PBEsol": 1.52, "LDA": 1.5, "HSE06": 2.48}, "last_filled_and_first_empty_levels'_shifts_from_the_wurtzite_phase_eV": {"HSE06": [0.35, -0.83]}}}, "r²SCAN+rVV10_structure_of_the_wurtzite_phase": {"cell_A": [[9.99, 0.0, 0.0], [0.0, 11.535, 0.0], [0.0, 0.0, 9.973]], "fractional_positions": {"Al": "0.9932 0.0044 0.0031; 0.1485 0.2476 0.0045; 0.9920 0.1640 0.2520; 0.0037 0.0107 0.5060; 0.1554 0.2451 0.5036; 0.9968 0.1574 0.7563; 0.9938 0.5003 0.0092; 0.9981 0.6638 0.2464; 0.1553 0.9212 0.2541; 0.9953 0.4936 0.4994; 0.9986 0.6737 0.7607; 0.1557 0.9187 0.7552; 0.5116 0.7533 0.0063; 0.5052 0.9169 0.2538; 0.5002 0.7517 0.5023; 0.5038 0.9164 0.7549; 0.8336 0.2437 0.0062; 0.6798 0.1615 0.2469; 0.8417 0.2487 0.5013; 0.6730 0.1587 0.7609; 0.6758 0.5023 0.0093; 0.8418 0.9227 0.2474; 0.6701 0.4980 0.5004; 0.8418 0.9211 0.7625", "Mg": "0.1545 0.4162 0.2618; 0.1485 0.7540 0.0012; 0.5105 0.2430 0.9948; 0.3288 0.9988 0.5145; 0.3296 0.1648 0.7562; 0.5061 0.4085 0.7625; 0.3376 0.5044 0.5104; 0.3309 0.6839 0.7628; 0.6768 0.9988 0.0036; 0.8414 0.4118 0.2513; 0.8396 0.7519 0.0111; 0.6717 0.6708 0.2467", "Zr": "0.1582 0.4130 0.7297; 0.1670 0.7539 0.4935; 0.3304 0.9912 0.9771; 0.3232 0.1620 0.2320; 0.5083 0.4172 0.2306; 0.5008 0.2512 0.4963; 0.3286 0.5003 0.9771; 0.3342 0.6761 0.2269; 0.6711 0.0013 0.4912; 0.8308 0.4093 0.7443; 0.8383 0.7499 0.4759; 0.6681 0.6726 0.7456", "N": "0.0005 0.0045 0.1959; 0.1449 0.2454 0.1948; 0.9973 0.1673 0.4443; 0.1558 0.4094 0.4801; 0.9988 0.0013 0.6953; 0.1504 0.2354 0.6934; 0.9948 0.1656 0.9457; 0.1436 0.4053 0.9443; 0.9997 0.5118 0.1945; 0.1514 0.7602 0.2200; 0.0038 0.6483 0.4416; 0.1527 0.9273 0.4444; 0.9894 0.5177 0.6904; 0.1514 0.7594 0.7014; 0.9962 0.6509 0.9430; 0.1462 0.9239 0.9440; 0.3306 0.9825 0.1989; 0.5134 0.2360 0.2162; 0.3182 0.1725 0.4465; 0.5118 0.4235 0.4473; 0.3315 0.9857 0.7290; 0.5144 0.2373 0.7010; 0.3180 0.1714 0.9776; 0.5130 0.4213 0.9769; 0.3268 0.4985 0.1930; 0.5096 0.7651 0.1941; 0.3453 0.6750 0.4449; 0.5006 0.9083 0.4443; 0.3328 0.5023 0.7364; 0.5015 0.7631 0.6904; 0.3416 0.6798 0.9806; 0.5113 0.9046 0.9423; 0.6704 0.9985 0.2229; 0.8350 0.2367 0.1948; 0.6832 0.1747 0.4409; 0.8330 0.4124 0.4701; 0.6706 0.9963 0.7025; 0.8358 0.2316 0.6917; 0.6830 0.1684 0.9441; 0.8325 0.4131 0.9542; 0.6761 0.5033 0.1962; 0.8468 0.7607 0.2315; 0.6598 0.6619 0.4683; 0.8514 0.9291 0.4432; 0.6650 0.4991 0.6919; 0.8459 0.7626 0.6941; 0.6611 0.6611 0.9529; 0.8475 0.9197 0.9471"}}, "run_times": ["one phase's search with PET-MAD, and its r²SCAN+rVV10 relaxations in our DFT code, 2 runs (96 atoms): 136 to 371 s each on 8 vCPUs (Intel Xeon).", "one phase's search with PET-MAD, and its r²SCAN+rVV10 relaxations in our DFT code, 4 runs (96 atoms): 156 to 380 s each on 4 vCPUs (AMD EPYC).", "one route's r²SCAN+rVV10 relaxations and elastic bands in our DFT code, with starts and steps from PET-MAD (96 atoms): 676 s on 8 vCPUs (AMD EPYC 9755).", "r²SCAN+rVV10 single points in our DFT code, with a search for lower electronic states and Bader charges (96 atoms): 641 s on 8 vCPUs (AMD EPYC 9755).", "the phases, bands and saddle relaxed again in r²SCAN, in our DFT code, with steps from PET-MAD (96 atoms): 489 s on 8 vCPUs (AMD EPYC 9755).", "r²SCAN single points in our DFT code, with a search for lower electronic states (96 atoms): 441 s on 8 vCPUs (AMD EPYC 9755).", "the phases, bands and saddle relaxed again in PBEsol, in our DFT code, with steps from PET-MAD (96 atoms): 491 s on 8 vCPUs (AMD EPYC 9755).", "PBEsol single points in our DFT code, with a search for lower electronic states (96 atoms): 88 s on 8 vCPUs (AMD EPYC 9755).", "the phases, bands and saddle relaxed again in LDA, in our DFT code, with steps from PET-MAD (96 atoms): 464 s on 8 vCPUs (AMD EPYC 9755).", "LDA single points in our DFT code, with a search for lower electronic states (96 atoms): 52 s on 8 vCPUs (AMD EPYC 9755).", "HSE06 single points in our DFT code, with a search for lower electronic states (96 atoms): 44 s on one H100."]}